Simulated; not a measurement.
{"formula": "GdBi2O4At", "space_group": "P4/mmm", "property": "electric field gradients and quadrupole couplings", "method": {"name": "r²SCAN", "program": "our DFT code", "known_error": "In our tests on 74 crystals, none a known magnet or with a U, 83 quadrupole couplings lay typically 10% from the measured ones, but small ones can be far off, and in four salts with nearly degenerate d orbitals Fe's Mössbauer splittings were mostly 1.6 to 3 times too large."}, "notes": ["The gradients are for atoms at rest. Vzz is the tensor's principal value of largest size. A coupling is the size of eQVzz/h, for the isotope's tabulated quadrupole moment Q (Stone, IAEA, INDC(NDS)-0833, 2021, and for Bi arXiv:2503.19488). The gradients are calculated with harder PAW data than usual, which can change the gradients at elements other than Bi by about a tenth.", "Spin–orbit coupling is left out, which can move the gradients at and beside Gd, Bi and At. In our tests it moved some heavy elements' by next to nothing, and Bi's in Bi₂Se₃ by over half.", "The gradient at Gd is less sure than the known error says: in our tests on three metals, Gd's was 0.4 to 1.6 times the measured one.", "The gradients are those of the magnetic state, whose order, uneven filling of the orbitals or slight distortion can give a site a gradient or an asymmetry that the structure's symmetry forbids. Where it makes a site's atoms differ, the largest is given. An NQR line leaves out the hyperfine field of that order, which would split it.", "The remaining notes are on the crystal's structure and ground state.", "Nearly all the compounds of At from which the hull is built are copies of like elements' compounds, so a missing competing phase is likelier than usual.", "Spin–orbit coupling, left out unless a result names it, is strong in At. In our r²SCAN tests it raised four astatides' formation energies by 0.2 eV per At atom, lowered KAtF₄'s by as much, and narrowed the astatides' gaps by up to 0.9 eV.", "The ground state's two gaps alone don't show whether spin–orbit coupling has inverted the bands.", "With spin–orbit coupling a gap in r²SCAN is usually too narrow, unless the bands are inverted, so it needn't be nearer the real one than the gap without.", "r²SCAN can choose the wrong magnetic order, or give one to a crystal that really has none."], "caution": "The crystal's structure or ground state is in some doubt; see the notes after the results.", "structure": {"cell": {"a": 3.95, "c": 9.862}, "sites": [["Gd", "1a", 0, 0, 0], ["Bi", "2h", 0.5, 0.5, 0.2512], ["O", "4i", 0, 0.5, 0.1423], ["At", "1b", 0, 0, 0.5]], "relaxed_in": "r²SCAN", "starting_structure": "a guess, made by putting other elements into another crystal's structure, with its cell estimated from like compounds, by learned potentials and a fit to DFT's volumes"}, "values": {"sites": {"Gd": {"Vzz_1e21_V_per_m2": -4.43, "asymmetry": 0.0, "isotope": "155Gd", "quadrupole_coupling_size_MHz": 136, "highest_NQR_line_MHz": 68.0}, "Bi": {"Vzz_1e21_V_per_m2": -19.2, "asymmetry": 0.0, "Vzz_axis": "along c", "isotope": "209Bi", "quadrupole_coupling_size_MHz": 196, "highest_NQR_line_MHz": 32.7}, "O": {"Vzz_1e21_V_per_m2": 6.91, "asymmetry": 0.77, "isotope": "17O", "quadrupole_coupling_size_MHz": 4.28, "highest_NQR_line_MHz": 1.17}, "At": {"Vzz_1e21_V_per_m2": 31.0, "asymmetry": 0.0}}}, "ground_state": {"method": "r²SCAN", "program": "our DFT code", "energy_above_hull_meV_per_atom": 0, "magnetic_order": "antiferromagnetic", "kind_of_order_is_decided_in_this_method": false}, "repeats": [{"of": "a calculation of field gradients", "report": ["Electric field gradients at Bi, by VASP in r²SCAN, for the crystal at rest. Vzz is the tensor's principal value of largest size, in 10²¹ V/m², and η its asymmetry. C_Q is the size of eQVzz/h, for ²⁰⁹Bi, which has spin 9/2 and Q = −422 mb. Every atom is held where it was in our DFT code's calculation of the field gradients.", "Bi: Vzz = −20.5 along c and η = 0, so ²⁰⁹Bi has C_Q = 209 MHz and its highest NQR line at 34.9 MHz.", "Vzz at other sites: Gd −4.09, O +7.13, At +30.4.", "Spin–orbit coupling is left out, which can move the gradients at and beside Gd, Bi and At.", "In our tests in r²SCAN, gradients of over 10²¹ V/m² differed between the two codes by 2.5% in the median, and by 14% or more at one site in ten. At Bi, our DFT code's come from harder PAW data than its usual ones.", "The number of sites follows from the structure, which the repeat holds, so it isn't checked."]}], "notes_on_the_results": {"notes": ["By Löwdin's projections, Bi's p orbital along the axis of Vzz holds 0.69 electrons, and the two across it 0.56 each on average. These counts move charge from anions to cations, so they compare only between sites with like neighbours, and to about 0.03 electron. In our tests an imbalance of under 0.2 electron followed the gradient poorly.", "The remaining notes are on the crystal's structure and ground state.", "The magnetic order is undecided, since the lowest states are too close to rank with confidence.", "At its size, the gap in r²SCAN is typically 20 to 40% too narrow, by our tests, and can be under half the real one."]}, "run_times": {"this_property": ["Our DFT code, r²SCAN single point with electric field gradients (16 atoms, 128 k-points, spin-polarised, 800 eV cutoff): 4.2 min on 4 vCPUs (Intel Xeon).", "Our DFT code, r²SCAN single point (16 atoms, 128 k-points, spin-polarised): 2.1 min on 4 vCPUs (Intel Xeon).", "Together these used 25 vCPU-minutes."]}}